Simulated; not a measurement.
{"formula": "Mn2WGe", "space_group": "I4/mmm", "property": "Bader charges", "method": {"name": "r²SCAN, with Bader's analysis of the density", "program": "our DFT code", "known_error": "In our tests on over 100 crystals, our DFT code's and VASP's mean charges of an element differed by 0.01 e in the median, and by about 0.3 e at most, in perchlorates, where our DFT code's match a calculation with all the electrons."}, "notes": ["A Bader charge is not an oxidation state: in a salt it's usually smaller, and in an alloy it also counts how the atoms share the space.", "Our own script averages the atoms' charges, and gives any maximum of the density on a bond between two like atoms of a non-metal or metalloid to those atoms.", "Electrons between the atoms, as in an electride, count as an atom's unless the density has a maximum there.", "The values leave out spin–orbit coupling.", "The remaining notes are on the crystal's structure and ground state.", "r²SCAN can give a metal moments that are too large, or that the real one lacks, and can choose the wrong order.", "r²SCAN's large moments on Mn made several metals' volumes over 5% too large in our tests."], "caution": "The crystal's structure or ground state is in some doubt; see the notes after the results.", "values": {"mean_charges_e": {"Mn": 0.37, "W": -0.05, "Ge": -0.68}, "mean_basin_volumes_Å3": {"Mn": 11.7, "W": 17.2, "Ge": 16.1}}, "structure": {"cell": {"a": 3.736, "c": 8.122}, "sites": [["Mn", "4d", 0, 0.5, 0.25], ["W", "2a", 0, 0, 0], ["Ge", "2b", 0, 0, 0.5]], "relaxed_in": "r²SCAN", "starting_structure": "a calculated one from the Alexandria database"}, "ground_state": {"method": "r²SCAN", "program": "our DFT code", "energy_above_hull_meV_per_atom": 238, "magnetic_order": "antiferromagnetic"}, "notes_on_the_results": {"notes": ["The remaining notes are on the crystal's structure and ground state.", "The crystal's relaxation began in space group Fm-3m with 4 atoms in the primitive cell, and didn't keep that symmetry.", "Against the structure on which the magnetic orders were first compared, the lowest one's relaxation strains the crystal by up to 24.3%."]}, "run_times": {"this_property": ["Our DFT code, r²SCAN single point with Bader charges (8 atoms, 768 k-points, spin-polarised): 37 s on 4 vCPUs (AMD EPYC)."]}}